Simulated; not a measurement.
{"material": "amorphous SiO₂/largely crystalline HfO₂ with an oxide layer of 75% C and 25% Al", "family": "dipole layers between amorphous silica and largely crystalline hafnia", "design": {"dopant": "C", "codopant": "Al", "share": 25}, "added_cations_1e14_per_cm2": {"Al": 1.81, "C": 5.44}, "method": "Learned potentials made this structure. NEP89 quenched the two films, and PET-MAD relaxed them, and then, with every mass set to 25 u, melted the middle of the stack at 5000 K, held it at 3200 K for 4.5 ps, cooled it to 1400 K in 9 ps and then to 100 K, and relaxed it. r²SCAN at 500 eV (PAW, Γ point, dipole correction) then relaxed it for up to 12 steps, towards 0.12 eV/Å. Atoms tagged 0 stayed where the potentials put them, and those tagged 2 moved as one body. The undoped stacks' and crystalline oxides' values were calculated beforehand in the DFT code, with the same PAW files. A threshold shift is the vacuum step of a blank, which is the same stack with a layer of HfO₂, less this stack's. In trials with C alone, no chain of bonds joined the silica to the hafnia in 12 of 16 cells. The shift of such a cell is that of two separate faces with the oxide between them, and not of a bonded gate stack. About half of the carbon was free CO₂.", "check_against_measurements": "This method missed its check: for six elements, differences between mean shifts were 0.32 V off, where 0.25 was allowed and predicting no change gives 0.44. That supports a large change's direction, and not its size. The other quantities are unchecked. Measured with Al alone, in other stacks: +40 mV for each 10¹⁴/cm² (Suarez-Segovia et al., IEEE Electron Device Letters), and +0.12 V for 0.56 nm of its oxide (Zheng et al., IEEE Transactions on Electron Devices, 2022). No measured shift was compared for C.", "limits": "There is no silicon channel, gate metal or fixed charge, and the layer was put at the interface by hand. The potentials have no explicit long-range electrostatics. PET-MAD's energies favour large dipoles more than r²SCAN's do, so it probably exaggerates differences between layers. The slab's free faces can set its gap. The melt's height is fixed by an assumed volume for each oxide, which the added thickness mostly repeats.", "note": "This is one small glass. Its step scatters from glass to glass by 0.6 to 1.2 V, depending on the layer, so only the mean of many is a prediction. A state's shares are as the DFT code divides it among the atoms, and another division would give other shares.", "zero_of_the_shifts": "The blank only adds HfO₂ to HfO₂, which should shift nothing, yet its vacuum step lies 0.26 ± 0.05 V from that of the stack with no layer, for an unknown cause. So the zero of these shifts is unsure by about that much, and those from the blank were mostly more negative than the measured ones.", "threshold_shift_of_all_cells_V": {"mean": -0.354, "standard_error": 0.119, "cells": 121, "mean_from_the_stack_with_no_layer": -0.088}, "r2SCAN": {"vacuum_step_hafnia_less_silica_eV": -1.205, "slab_gap_eV": 4.047, "highest_filled_state_shares": {"O": 0.94, "Si": 0.0, "Hf": 0.04, "Al": 0.02, "C": 0.0}, "lowest_empty_state_shares": {"O": 0.42, "Si": 0.0, "Hf": 0.52, "Al": 0.0, "C": 0.05}, "threshold_shift_V": -0.439, "largest_force_left_eV_per_angstrom": 0.934, "dopants": {"Al": {"effective_coordination_number": 4.28, "oxygen_bond_angstrom": 1.803, "share_of_its_oxygens_on_Si": 0.67, "share_of_its_oxygens_on_Hf": 0.33}, "C": {"effective_coordination_number": 2.0, "oxygen_bond_angstrom": 1.16, "share_of_its_oxygens_on_Si": 0.0, "share_of_its_oxygens_on_Hf": 0.25}}, "Si_O_Si_bridges": 45, "oxygens_on_one_Si": 5, "O_O_bonds": 0}, "structure_from_the_learned_potentials": {"cell_angstrom": [10.5, 10.5, 30.0], "elements": "O O O O O O Si Si Si O O O Si O Si Si Si Si O O O O O Si O O O Si O O Si O O O Si O O O Si O O Si O O O O O Si Si O Si O O O O O Si O O Si O Si O Si Si Si O O Si O O O O Hf Hf O Hf Hf O O Hf O O O Hf O O O O O O O Hf O Hf O O O O O Hf Hf O O O Hf Hf Hf O Hf O Hf O O O Hf O Hf O O O O O Hf O O O O O Hf O O Hf O Hf O O O Hf O O Hf Hf O O O O O Al Al C C O O C O O O C O O O O O C C O", "tags": "11001100000011010001100001110101101101101100000100001011100001010101011112222112122221212122212121222122211211112112121221211112221211111111221211111111111111111111111", "positions_angstrom": [[0.837, 5.372, 12.336], [3.164, 5.332, 10.872], [2.245, 6.961, 6.051], [9.739, 0.756, 5.264], [9.197, 1.797, 9.816], [7.189, 10.152, 10.14], [4.377, 3.445, 6.832], [8.325, 4.834, 6.612], [2.793, 5.748, 6.979], [3.972, 4.904, 6.2], [1.731, 2.239, 8.902], [9.006, 8.667, 5.592], [4.986, 10.475, 12.389], [4.533, 8.969, 12.809], [6.05, 4.673, 8.84], [7.567, 0.342, 11.579], [5.438, 9.182, 6.668], [8.047, 7.608, 6.389], [8.058, 1.578, 7.035], [2.932, 2.328, 11.29], [3.648, 7.837, 10.568], [2.16, 9.079, 7.801], [0.265, 2.458, 6.841], [9.608, 6.411, 8.623], [4.755, 3.789, 8.392], [7.16, 3.85, 9.752], [2.809, 6.949, 12.881], [10.044, 0.521, 10.506], [3.973, 8.956, 5.993], [9.097, 3.907, 11.541], [6.451, 1.424, 6.912], [7.331, 1.959, 11.548], [3.099, 4.201, 13.374], [10.213, 9.863, 7.471], [10.338, 4.88, 11.146], [0.833, 3.972, 10.282], [1.187, 9.284, 5.394], [5.464, 5.951, 9.65], [3.125, 2.622, 13.982], [9.506, 5.06, 7.725], [9.668, 6.041, 10.206], [2.506, 5.406, 12.388], [5.422, 9.258, 8.311], [1.712, 4.614, 7.451], [3.032, 2.526, 6.718], [6.487, 8.022, 6.262], [5.645, 2.652, 6.2], [3.878, 6.403, 9.839], [9.346, 2.083, 6.175], [3.34, 6.514, 8.292], [2.411, 8.58, 6.265], [6.914, 4.845, 7.459], [6.565, 10.434, 12.769], [8.411, 7.38, 7.998], [0.266, 9.744, 9.798], [9.132, 10.474, 11.735], [1.649, 2.6, 10.43], [0.404, 7.352, 8.394], [8.251, 6.157, 5.675], [1.647, 2.975, 7.473], [6.047, 0.08, 6.109], [3.211, 8.346, 12.083], [5.942, 1.275, 8.445], [8.197, 2.918, 10.588], [10.173, 9.781, 5.85], [5.767, 10.442, 9.4], [8.738, 3.546, 5.691], [4.805, 0.14, 10.723], [0.667, 8.96, 8.415], [3.672, 2.586, 15.485], [2.217, 9.624, 12.063], [4.074, 1.126, 13.134], [7.347, 6.632, 19.06], [2.03, 4.477, 23.204], [9.027, 4.471, 23.21], [0.278, 0.336, 22.912], [0.283, 7.061, 24.305], [7.261, 8.103, 20.546], [5.282, 7.034, 20.383], [7.281, 5.586, 22.925], [9.07, 0.237, 19.413], [7.281, 0.337, 22.919], [5.532, 5.917, 24.736], [0.262, 3.058, 22.721], [3.779, 1.808, 24.305], [7.459, 1.427, 19.006], [2.028, 0.668, 24.722], [3.359, 2.099, 18.617], [5.527, 3.105, 24.689], [7.313, 9.412, 19.031], [2.038, 8.361, 24.668], [3.797, 8.31, 22.716], [0.274, 1.809, 24.304], [9.044, 6.964, 20.882], [3.788, 7.063, 24.304], [9.04, 4.205, 21.076], [9.034, 8.358, 24.682], [4.968, 6.284, 15.122], [2.034, 5.921, 24.728], [2.022, 3.107, 24.671], [5.533, 9.722, 23.2], [0.325, 8.125, 20.541], [9.03, 0.663, 24.73], [3.783, 0.337, 22.91], [5.538, 8.359, 24.68], [7.292, 2.736, 20.585], [5.713, 0.258, 19.015], [5.533, 4.472, 23.213], [8.218, 3.327, 14.98], [3.702, 2.907, 20.438], [2.057, 1.724, 20.734], [5.722, 5.357, 19.388], [5.525, 0.662, 24.728], [9.041, 1.649, 20.938], [2.258, 7.042, 20.43], [7.277, 1.809, 24.312], [1.979, 9.468, 21.083], [9.029, 9.722, 23.203], [0.295, 9.457, 19.062], [9.036, 5.915, 24.734], [3.787, 3.058, 22.723], [0.149, 1.48, 18.993], [3.785, 5.585, 22.92], [1.934, 0.376, 19.005], [3.803, 9.748, 19.167], [1.992, 4.273, 21.025], [5.202, 0.738, 17.231], [9.021, 3.106, 24.688], [7.275, 3.056, 22.727], [2.031, 9.727, 23.196], [9.029, 9.454, 21.024], [0.28, 5.583, 22.919], [3.784, 8.448, 20.664], [2.262, 0.408, 17.101], [0.267, 2.765, 20.593], [3.788, 4.697, 19.115], [7.351, 4.14, 19.144], [5.404, 1.75, 20.45], [1.866, 5.417, 19.362], [5.57, 4.232, 21.045], [0.277, 8.308, 22.719], [7.286, 7.063, 24.311], [9.036, 5.496, 19.491], [7.287, 8.307, 22.722], [8.787, 1.128, 14.528], [5.686, 5.181, 17.024], [0.214, 6.665, 19.015], [5.616, 9.471, 21.074], [2.276, 0.892, 12.286], [3.646, 1.479, 16.896], [9.22, 9.382, 16.373], [2.282, 7.285, 16.506], [0.271, 5.142, 15.612], [6.616, 5.455, 12.882], [7.042, 6.469, 12.508], [1.985, 8.071, 15.734], [8.956, 5.281, 17.039], [9.346, 8.429, 15.74], [9.864, 5.196, 16.315], [9.076, 10.339, 17.022], [1.763, 1.848, 13.687], [0.772, 1.359, 11.185], [7.478, 7.479, 12.148], [0.252, 4.184, 19.097], [8.498, 2.224, 14.747], [5.328, 5.727, 16.056], [2.612, 6.48, 17.296]]}, "structure_after_r2SCAN": {"cell_angstrom": [10.5, 10.5, 30.0], "elements": "O O O O O O Si Si Si O O O Si O Si Si Si Si O O O O O Si O O O Si O O Si O O O Si O O O Si O O Si O O O O O Si Si O Si O O O O O Si O O Si O Si O Si Si Si O O Si O O O O Hf Hf O Hf Hf O O Hf O O O Hf O O O O O O O Hf O Hf O O O O O Hf Hf O O O Hf Hf Hf O Hf O Hf O O O Hf O Hf O O O O O Hf O O O O O Hf O O Hf O Hf O O O Hf O O Hf Hf O O O O O Al Al C C O O C O O O C O O O O O C C O", "tags": "11001100000011010001100001110101101101101100000100001011100001010101011112222112122221212122212121222122211211112112121221211112221211111111221211111111111111111111111", "positions_angstrom": [[0.651, 5.515, 12.297], [3.025, 5.486, 10.825], [2.245, 6.961, 6.051], [9.739, 0.756, 5.264], [9.266, 1.811, 9.824], [7.306, 10.111, 10.044], [4.377, 3.445, 6.832], [8.325, 4.834, 6.612], [2.793, 5.748, 6.979], [3.972, 4.904, 6.2], [1.731, 2.239, 8.902], [9.006, 8.667, 5.592], [5.115, 10.334, 12.34], [4.594, 8.834, 12.694], [6.05, 4.673, 8.84], [7.653, 0.266, 11.511], [5.438, 9.182, 6.668], [8.047, 7.608, 6.389], [8.058, 1.578, 7.035], [3.016, 2.482, 11.291], [3.621, 7.93, 10.466], [2.16, 9.079, 7.801], [0.265, 2.458, 6.841], [9.608, 6.411, 8.623], [4.755, 3.789, 8.392], [7.157, 3.825, 9.734], [2.537, 7.214, 12.75], [10.162, 0.568, 10.532], [3.973, 8.956, 5.993], [9.033, 3.878, 11.547], [6.451, 1.424, 6.912], [7.315, 1.868, 11.469], [2.919, 4.626, 13.322], [10.213, 9.863, 7.471], [10.238, 4.874, 11.124], [0.813, 3.991, 10.326], [1.187, 9.284, 5.394], [5.439, 5.935, 9.676], [3.072, 3.17, 13.989], [9.506, 5.06, 7.725], [9.579, 6.023, 10.183], [2.287, 5.696, 12.271], [5.422, 9.258, 8.311], [1.712, 4.614, 7.451], [3.032, 2.526, 6.718], [6.487, 8.022, 6.262], [5.645, 2.652, 6.2], [3.87, 6.471, 9.816], [9.346, 2.083, 6.175], [3.34, 6.514, 8.292], [2.411, 8.58, 6.265], [6.914, 4.845, 7.459], [6.703, 10.233, 12.684], [8.411, 7.38, 7.998], [0.34, 9.785, 9.791], [9.227, 10.489, 11.726], [1.697, 2.649, 10.438], [0.404, 7.352, 8.394], [8.251, 6.157, 5.675], [1.647, 2.975, 7.473], [6.047, 0.08, 6.109], [3.188, 8.491, 11.963], [5.942, 1.275, 8.445], [8.179, 2.871, 10.561], [10.173, 9.781, 5.85], [5.848, 10.419, 9.37], [8.738, 3.546, 5.691], [4.918, 0.069, 10.688], [0.667, 8.96, 8.415], [4.044, 3.202, 15.192], [2.301, 9.821, 11.994], [4.252, 0.951, 13.073], [8.144, 7.483, 18.58], [2.829, 5.347, 22.701], [9.826, 5.341, 22.707], [1.077, 1.205, 22.409], [1.082, 7.93, 23.802], [8.063, 8.958, 20.047], [6.069, 7.882, 19.856], [8.08, 6.456, 22.422], [9.856, 1.108, 18.948], [8.08, 1.207, 22.416], [6.332, 6.786, 24.233], [1.062, 3.927, 22.218], [4.578, 2.677, 23.802], [8.246, 2.284, 18.539], [2.827, 1.537, 24.219], [4.046, 2.886, 18.178], [6.326, 3.975, 24.186], [8.13, 10.258, 18.521], [2.837, 9.23, 24.165], [4.596, 9.179, 22.213], [1.073, 2.678, 23.801], [9.846, 7.813, 20.388], [4.587, 7.932, 23.801], [9.828, 5.066, 20.568], [9.833, 9.228, 24.179], [5.127, 6.899, 14.705], [2.833, 6.79, 24.225], [2.821, 3.977, 24.168], [6.332, 10.592, 22.697], [1.104, 8.954, 20.05], [9.829, 1.532, 24.227], [4.582, 1.207, 22.407], [6.337, 9.228, 24.177], [8.081, 3.614, 20.083], [6.521, 1.096, 18.564], [6.332, 5.341, 22.71], [8.464, 4.17, 14.738], [4.472, 3.755, 19.948], [2.846, 2.585, 20.342], [6.515, 6.208, 18.861], [6.324, 1.532, 24.224], [9.831, 2.52, 20.454], [3.034, 7.882, 19.979], [8.076, 2.678, 23.809], [2.767, 10.331, 20.546], [9.828, 10.591, 22.7], [1.026, 10.279, 18.58], [9.835, 6.785, 24.231], [4.586, 3.928, 22.22], [0.974, 2.312, 18.561], [4.584, 6.454, 22.417], [2.7, 1.142, 18.672], [4.64, 10.592, 18.733], [2.793, 5.143, 20.51], [5.985, 1.571, 16.776], [9.82, 3.975, 24.184], [8.074, 3.925, 22.224], [2.83, 10.596, 22.693], [9.806, 10.308, 20.54], [1.079, 6.453, 22.416], [4.595, 9.26, 20.175], [3.04, 0.992, 16.769], [1.065, 3.636, 20.108], [4.575, 5.537, 18.551], [8.147, 4.992, 18.616], [6.184, 2.618, 19.952], [2.676, 6.286, 18.86], [6.366, 5.105, 20.525], [1.076, 9.178, 22.216], [8.085, 7.932, 23.808], [9.83, 6.355, 18.988], [8.086, 9.176, 22.218], [8.324, 1.902, 14.238], [6.467, 6.232, 16.482], [1.012, 7.517, 18.511], [6.433, 10.316, 20.575], [2.55, 1.047, 12.353], [4.349, 2.119, 16.554], [9.99, 10.444, 15.902], [2.964, 8.4, 16.174], [1.411, 5.884, 15.589], [6.139, 4.961, 12.665], [6.702, 5.943, 12.404], [2.456, 8.932, 15.302], [9.806, 6.218, 16.506], [10.044, 9.463, 15.303], [10.852, 6.047, 16.029], [9.921, 11.441, 16.508], [1.96, 2.103, 13.718], [0.866, 1.427, 11.226], [7.266, 6.924, 12.166], [1.056, 5.04, 18.593], [8.387, 3.034, 14.487], [5.786, 6.56, 15.586], [3.487, 7.799, 17.032]]}, "run_times": ["melt and quench of 2 cells with the learned potential PET-MAD, 64 runs (167 atoms): 2,160 to 5,905 s each on 4 vCPUs (AMD EPYC, Intel Xeon).", "r²SCAN relaxation, 125 runs (167 atoms): 148 to 845 s each on 16 vCPUs (AMD EPYC, Intel Xeon).", "HSE06 single point, 4 runs (167 atoms): 375 to 515 s each on 16 vCPUs (AMD EPYC)."]}